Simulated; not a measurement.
{"formula": "TiTe2", "space_group": "P-3m1", "property": "electric field gradients and quadrupole couplings", "method": {"name": "r²SCAN+rVV10", "program": "dft", "known_error": "In our tests on 74 crystals, 83 quadrupole couplings of various elements lay typically 10% from the measured ones, and within 25% four times in five, though small ones can be far off."}, "notes": ["The gradients are for atoms at rest. Vzz is the tensor's principal value of largest size. A coupling is the size of eQVzz/h, for the isotope's tabulated quadrupole moment Q (Stone, IAEA, INDC(NDS)-0833, 2021).", "Spin–orbit coupling is left out, which can move the gradients at and beside Te. In our tests it moved some heavy elements' by next to nothing, and Bi's in Bi₂Se₃ by over half."], "caution": "Some of these results are doubtful; see the notes after them.", "structure": {"cell": {"a": 3.78, "c": 6.622}, "sites": [["Ti", "1a", 0, 0, 0], ["Te", "2d", "1/3", "2/3", 0.2565]], "relaxed_in": "r²SCAN+rVV10", "starting_structure": "a guess, made by putting other elements into another crystal's structure, and relaxing or resizing it with learned potentials"}, "values": {"sites": {"Ti": {"Vzz_1e21_V_per_m2": -2.76, "asymmetry": 0.0, "Vzz_axis": "along c", "isotope": "49Ti", "quadrupole_coupling_size_MHz": 16.5, "highest_NQR_line_MHz": 3.53}, "Te": {"Vzz_1e21_V_per_m2": -8.34, "asymmetry": 0.0}}}, "ground_state": {"method": "r²SCAN+rVV10", "program": "dft", "energy_above_hull_meV_per_atom": 0, "magnetic_order": "none"}, "notes_on_the_results": {"notes": ["At Te, a coarser mesh of k-points may change the gradient by up to a quarter, or by 0.04 × 10²¹ V/m² where it is small.", "The remaining notes are on the crystal's structure and ground state.", "The crystal's relaxation began in space group P-3m1 with 9 atoms in the primitive cell, and ended within 0.03 Å of a smaller cell in that group.", "Only estimates put some other structures of this formula higher, so one may still be lower. They rest on stored DFT results in the DFT code's r²SCAN, shifted by a fit to the scale of the DFT code's r²SCAN+rVV10. Only the shift depends on structures that a learned potential relaxed."]}, "run_times": {"this_property": ["r²SCAN+rVV10 single point with electric field gradients, 2 runs (3 atoms): 8 s (6,292 k-points) and 17 s (14,739 k-points) on 16 vCPUs (AMD EPYC)."]}}